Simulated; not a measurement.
{"formula": "Ni7Al", "space_group": "Fm-3m", "property": "Bader charges", "method": {"name": "r²SCAN, with Bader's analysis of the density", "program": "our DFT code", "known_error": "In our tests on over 100 crystals, our DFT code's and VASP's mean charges of an element differed by 0.01 e in the median, and by about 0.3 e at most, in perchlorates, where our DFT code's match a calculation with all the electrons."}, "notes": ["Sites are numbered by element in the order of the structure's list, and are given only where an element's atoms differ by 0.05 e or more.", "A Bader charge is not an oxidation state: in a salt it's usually smaller, and in an alloy it also counts how the atoms share the space.", "Our own script averages the atoms' charges, and gives any maximum of the density on a bond between two like atoms of a non-metal or metalloid to those atoms.", "Electrons between the atoms, as in an electride, count as an atom's unless the density has a maximum there.", "The remaining notes are on the crystal's structure and ground state.", "r²SCAN can give a metal moments that are too large, or that the real one lacks, and can choose the wrong order."], "caution": "The crystal's structure or ground state is in some doubt; see the notes after the results.", "values": {"mean_charges_e": {"Ni": -0.29, "Al": 2.06}, "charges_of_unlike_sites_e": {"Ni1": 0.04, "Ni2": -0.35}, "mean_basin_volumes_Å3": {"Ni": 11.6, "Al": 4.8}}, "structure": {"cell": {"a": 7.008}, "sites": [["Ni", "4a", 0, 0, 0], ["Ni", "24d", 0, 0.25, 0.25], ["Al", "4b", 0.5, 0.5, 0.5]], "relaxed_in": "r²SCAN", "starting_structure": "a calculated one from the Alexandria database"}, "ground_state": {"method": "r²SCAN", "program": "our DFT code", "energy_above_hull_meV_per_atom": 23, "magnetic_order": "ferromagnetic"}, "notes_on_the_results": {"notes": ["The remaining notes are on the crystal's structure and ground state.", "Another structure of this formula, one from Alexandria in space group I4/mmm, lies 6 meV per atom below the crystal."]}, "run_times": {"this_property": ["Our DFT code, r²SCAN single point with Bader charges (8 atoms, 1,024 k-points, spin-polarised): 38 s on 4 vCPUs (AMD EPYC)."]}}